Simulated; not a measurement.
{"formula": "SrMg2I6", "space_group": "C2/m", "property": "refractive index and optical absorption", "method": {"name": "r²SCAN+rVV10 by independent particles, moved to HSE06's gap, without excitons, local fields, phonons or spin–orbit coupling", "program": "dft", "known_error": "In our tests on 54 crystals with direct gaps over 1.2 eV, it missed the refractive index measured below the gap by 3% on average, while Abbe numbers were about a quarter too high, and absorption near the edge was often only half the measured."}, "notes": ["Local fields would lower the index and the absorption most for light polarised perpendicular to its layers. In our tests on four layered semiconductors, that index less the one within the layers was 0.2 to 0.6 too high, so a large birefringence may be half the real one, and a small one many times too small or of the wrong sign. If p, d or f levels of I form a band edge, spin–orbit coupling mixes them, which can shrink the spread between polarisations.", "The onsets rest on HSE06's gap, which is too narrow in such halides, and leave out excitons, which lower a real edge and so take back part of that error. In our tests on five, that gap lay from 1.5 eV under the measured edge of absorption to 0.3 above it.", "The remaining notes are on the crystal's structure and ground state.", "The gap of a halide in r²SCAN+rVV10 is typically 25 to 35% too narrow, by our tests.", "With spin–orbit coupling a gap in r²SCAN+rVV10 is usually too narrow, so it needn't be nearer the real one than the gap without."], "caution": "Some of these results are doubtful; see the notes after them.", "values": {"refractive_index_at_long_wavelengths": 1.99, "electronic_permittivity": 3.95, "refractive_index_at_589_nm": 2.05, "refractive_index_at_589_nm_by_polarisation": {"at 34° from a": 2.02, "along b": 2.06, "at 45° from c": 2.06}, "birefringence_at_long_wavelengths": 0.034, "birefringence_at_589_nm": 0.039, "abbe_number": 23, "onset_of_direct_absorption_at_1_per_μm_eV": 4.45, "onset_above_band_gap_eV": 0.13, "onset_of_direct_absorption_at_10_per_μm_eV": 5.08, "direct_absorption_at_589_nm_per_μm": 0, "efficiency_of_an_ideal_solar_cell_0.5_μm_thick_by_direct_absorption_percent": 0.0}, "structure": {"cell": {"a": 18.396, "b": 4.317, "c": 8.849, "beta": 101.6}, "sites": [["Sr", "2a", 0, 0, 0], ["Mg", "4i", 0.3294, 0, 0.6575], ["I", "4i", 0.1794, 0, 0.1167], ["I", "4i", 0.168, 0, 0.5711], ["I", "4i", 0.4924, 0, 0.7264]], "relaxed_in": "r²SCAN+rVV10", "starting_structure": "a calculated one from the Alexandria database"}, "ground_state": {"method": "r²SCAN+rVV10", "program": "dft", "energy_above_hull_meV_per_atom": 31, "magnetic_order": "none"}, "notes_on_the_results": {"notes": ["Every transition is moved up by 0.43 eV, which makes the least direct gap 4.32 eV, as in HSE06. That is also its band gap.", "The transition across r²SCAN+rVV10's least direct gap, at Γ, is allowed: its Kane energy 2|p|²/m is 1.54 eV, as a mean over polarisations.", "Some polarisation reaches 1 per μm at 4.34 eV, and at 4.77 eV all of them do, a spread of 0.42 eV. The first polarisation lies at 25° from c and the last along b, 90° apart.", "Up to 11 eV, the mean ε₂, smoothed by 0.1 eV, has a peak of 8.5 at 7.6 eV.", "Spin–orbit coupling, which is left out, narrows the least direct gap by 0.35 eV, and may move the onsets by as much."]}, "run_times": {"this_property": ["HSE06 single point with band energies (9 atoms, 25 k-points, bands at 6 k-points): 16 s on 16 vCPUs (Intel Xeon).", "r²SCAN+rVV10 single point with independent-particle optics (9 atoms, 60 k-points, 30-point k-mesh for the optics, 130 bands, k·p interpolation between the k-points): 2.4 min on 4 vCPUs (Intel Xeon).", "r²SCAN+rVV10 single point with independent-particle optics (9 atoms, 60 k-points, 1 k-point for the optics, 32 empty bands): 58 s on 4 vCPUs (Intel Xeon).", "Together these used 18 vCPU-minutes."]}}